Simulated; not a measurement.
{"formula": "Ba2GdInSe5", "space_group": "Cmc2_1", "property": "the band gap in the modified Becke–Johnson potential, a semilocal stand-in for a hybrid", "method": {"name": "the mBJ potential, starting from the crystal as relaxed in r²SCAN+rVV10", "program": "VASP 6.6.1", "run_in": "mBJ", "in_general": "Tran and Blaha's potential (2009) is made for gaps. It is self-consistent on the ground state's structure and magnetic order, without spin–orbit coupling. In our tests against measured gaps, it erred by 0.2 eV without bias for 29 common s–p semiconductors, where r²SCAN was 0.55 too low. mBJ averaged 0.7 too low for wide-gap insulators, 0.4 for empty d shells and 1.3 for copper(I). Open d shells can be far off. VASP gives the potential and its levels, and our own scripts find the band edges.", "caveats": ["In an insulator, potentials of this kind put the f levels of Gd too near the Fermi level. So a real gap that involves them usually comes out too small, and is often missing where the shell holds electrons. With a partly filled shell mBJ's gap can also depend on the program. In our four tests, VASP and an all-electron code differed by 0.2 eV with Gd, and by 0.6 to 1.2 with Eu or Np, in both directions.", "The authors of mBJ fitted its two parameters to the measured band gaps of 23 solids, and this crystal may have been among them."]}, "notes": ["In an insulator, potentials of this kind put the f levels of Gd too near the Fermi level. So a real gap that involves them usually comes out too small, and is often missing where the shell holds electrons. With a partly filled shell mBJ's gap can also depend on the program. In our four tests, VASP and an all-electron code differed by 0.2 eV with Gd, and by 0.6 to 1.2 with Eu or Np, in both directions."], "structure": {"cell": {"a": 4.289, "b": 18.856, "c": 13.31}, "sites": [["Ba", "4a", 0, 0.1169, 0], ["Ba", "4a", 0, 0.1318, 0.3677], ["Gd", "4a", 0, 0.2106, 0.6645], ["In", "4a", 0, 0.4483, 0.2447], ["Se", "4a", 0, 0.049, 0.6316], ["Se", "4a", 0, 0.291, 0.0228], ["Se", "4a", 0, 0.3136, 0.3144], ["Se", "4a", 0, 0.3576, 0.6813], ["Se", "4a", 0, 0.4949, 0.9164]], "relaxed_in": "r²SCAN+rVV10", "starting_structure": "a measured one from the Crystallography Open Database"}, "values": {"band_gap_in_mBJ_in_eV": 1.59, "excess_of_the_least_direct_gap_over_the_band_gap_in_mBJ_in_eV": 0}, "notes_on_the_results": {"notes": ["Band gap in mBJ, by VASP, on the structure and in the magnetic order that r²SCAN+rVV10 gave: 1.59 eV, direct. That is in the zone of the magnetic cell, which is twice as large as the crystal's primitive cell and folds its bands.", "The potential's strength c, which follows from the cell's mean of |∇ρ|/ρ, is 1.24. Becke and Johnson's own potential has c = 1.", "Band gap in r²SCAN+rVV10 itself, by our DFT code in the ground state: 1.55 eV, direct.", "Moments within atomic spheres in mBJ: Gd 6.83 μB (r²SCAN+rVV10 has 6.98)."]}, "run_times": {"this_calculation": ["VASP, mBJ ground state and band-edge search, including its r²SCAN start (36 atoms, 12 k-points, spin-polarised): 4.4 h on 60 vCPUs (Intel Xeon)."]}}